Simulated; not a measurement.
{"formula": "Pb0.933Rh0.067Se", "space_group": "Fm-3m", "property": "random alloy", "of": {"alloy": "Pb1-xRhxSe", "x": 0.067}, "method": {"name": "r²SCAN+rVV10 on a special quasirandom cell of 60 atoms, at 0 K and without the entropy of mixing", "program": "The DFT code, and icet 4.0 for the arrangement", "known_error": "We have no test on such alloys, and in our tests on eight alloys of two metals, the mixing energy missed the measured or fitted one by 17 meV per atom on average, and by 48 in Cu–Au."}, "notes": ["In our tests two codes' mixing energies differed by up to 1.3 meV per atom, which here would be 0.04 eV in the interaction parameter.", "In our tests on metals, r²SCAN made strong magnets' moments 14% too large on average, and gave moments to many that have no magnetic order, which can also shift a mixing energy.", "Without a U, r²SCAN's gap in a compound with moments on an open d shell can be several times too narrow, or missing.", "Spin–orbit coupling is left out, though it is strong on Rh, and can change or remove the moments, and with them the order and any gap.", "The cell holds only 2 Rh atoms, so it is a rough stand-in for a random alloy.", "The distances are means over each shared site's 6 nearest atoms.", "The formation energy is relative to fcc Pb, fcc Rh and trigonal Se."], "caution": "Some of these results are doubtful; see the notes after them.", "values": {"mixing_energy_meV_per_atom": 35.4, "interaction_parameter_eV_per_shared_site": 1.136, "formation_energy_eV_per_atom": -0.597, "net_spin_moment_μB_per_atom": 0.03, "mean_sizes_of_spin_moments_in_atomic_spheres_μB": {"Rh": 0.67}, "density_g_per_cm3": 8.23, "volume_Å3_per_atom": 28.15, "volume_above_vegards_law_percent": 0.6, "mean_nearest_neighbour_distances_Å": {"Pb–Se": 3.07, "Rh–Se": 2.71}}, "structure": {"cell": {"a": 6.084}, "sites": [[{"Pb": 0.933, "Rh": 0.067}, "4a", 0, 0, 0], ["Se", "4b", 0.5, 0.5, 0.5]], "relaxed_in": "r²SCAN+rVV10", "starting_structure": "one between the relaxed PbSe and RhSe, both begun in the structure of PbSe, which is a measured one from the Crystallography Open Database"}, "ground_state": {"method": "r²SCAN+rVV10", "program": "dft", "energy_above_hull_meV_per_atom": 57}, "notes_on_the_results": {"notes": ["The cell has no gap in r²SCAN+rVV10, so HSE06 wasn't run.", "By a learned potential, RhSe would distort in this structure and gain 187 meV per atom. Its energy and volume leave that out, while the alloy's cell was free to distort, so the mixing energy may be too low, and the departure from Vegard's law may be the distortion's.", "Among measured and predicted phases the hull is of PbSe (Fm-3m), Rh2Se3 (Pbcn) and Rh3Pb2Se2 (R-3m), and lies 22 meV per atom below the end members in this structure, from which the mixing energy is taken.", "The mixing energy takes the end members on the cell's own k-points, and would be 35.7 meV per atom with them on their usual meshes. In our tests on small cells of metals, the k-points left errors of up to 4 meV per atom in the mixing energy.", "Neither end member was found to have moments, and the cell was started with parallel spins on Rh. Another cell, which was started without spin, gave a mixing energy of 37.9 meV per atom, at x = 0.0667. No other start was tried, so a lower state may exist.", "The structure is the supercell's average, in PbSe's symmetry, and the atoms lie up to 0.54 Å from its sites. A learned potential took the relaxation's first steps, and DFT finished it."]}, "run_times": {"this_property": ["r²SCAN+rVV10 single point, 4 runs (2 atoms): from 3 s (6×6×6 k-mesh, spin-polarised) to 15 s (1,920 k-points) on 4 vCPUs (AMD EPYC), summing to 24 s.", "r²SCAN+rVV10 relaxation (2 atoms, 7×7×7 k-mesh, 4 steps): 10 s on 4 vCPUs (AMD EPYC 7R43).", "r²SCAN+rVV10 single point with band energies, 2 runs (2 atoms, 7×7×7 k-mesh): 3 s (bands at 73 k-points) and 3 s (bands at 3 k-points) on 4 vCPUs (Intel Xeon 6975P-C).", "r²SCAN+rVV10+SOC single point with band energies (2 atoms, 6×6×6 k-mesh, bands at 6 k-points): 4 s on 4 vCPUs (AMD EPYC 9R45).", "r²SCAN+rVV10+SOC single point with density of states (2 atoms, 13×13×13 k-mesh): 9 s on 4 vCPUs (AMD EPYC).", "The learned potential PET-MAD, first guess at the structure, which DFT may not use (2 atoms): 16 s on 4 vCPUs (AMD EPYC).", "r²SCAN+rVV10 single point, 9 runs: from 5 s (2 atoms, 7×7×7 k-mesh, spin-polarised) to 28 s (2 atoms, 1,920 k-points) on 4 vCPUs (Intel Xeon), summing to 83 s.", "r²SCAN+rVV10 single point, 2 runs (60 atoms, 64 k-points): 6.5 min and 14 min (spin-polarised) on 16 vCPUs (Intel Xeon).", "r²SCAN+rVV10 relaxation, 5 runs (2 atoms): from 7 s (10×10×10 k-mesh, 2 steps) to 21 s (9×9×9 k-mesh, spin-polarised, 8 steps) on 4 vCPUs (Intel Xeon), summing to 65 s.", "r²SCAN+rVV10 relaxation, 6 runs: from 5 s (2 atoms, 18×18×18 k-mesh, spin-polarised, 4 steps) to 18 min (60 atoms, 3×3×3 k-mesh, spin-polarised, 7 steps) on 16 vCPUs, summing to 24 min.", "r²SCAN+rVV10 single point with band energies (2 atoms, 11×11×11 k-mesh, bands at 199 k-points): 9 s on 4 vCPUs (Intel Xeon).", "r²SCAN+rVV10 single point with band energies, 4 runs (60 atoms, 64 k-points, spin-polarised): from 13 min (bands at 17 k-points) to 33 min (bands at 130 k-points) on 16 vCPUs (Intel Xeon), summing to 94 min.", "The learned potential PET-OMat, relaxations of the shaken end members, with the choice of their supercell (60 atoms): 2.1 min on 4 vCPUs (AMD EPYC).", "icet and the learned potential PET-OMat, search for a special quasirandom structure, and its relaxation to start DFT from (60 atoms): 28 s on 4 vCPUs (Intel Xeon).", "r²SCAN+rVV10 relaxation, unconverged (60 atoms, 3×3×3 k-mesh, 6 steps): 4.5 min on 16 vCPUs (AMD EPYC).", "Together these used 39 vCPU-hours.", "Of these, the runs added for a random alloy's supercell (methods run: r²SCAN+rVV10, a learned potential) used 39 vCPU-hours.", "A calculation may also rest on runs that weren't added for it.", "Its runs, timed or not, include those on its pure end members."]}}